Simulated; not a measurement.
{"material": "Cd(0001) on MoO₂(010) (tugarinovite structure)", "family": "metal films on ceramics with which they would react", "design": {"metal": "Cd(0001)", "substrate": "MoO2(010)"}, "interface": "Cd(0001) on MoO₂(010) (tugarinovite structure)", "metal_structure": "hcp", "model": "A clean film on a clean face, at 0 K. It is strained to a common cell with at least six of its atoms to a layer, and never to a smaller one or a multiple of that, even where the two lattices match, so it usually meets the face at many different sites. The work of adhesion is the work to part them, or twice the metal's surface energy if that is less. The contact angle follows from it by the Young–Dupré equation.", "method": "r²SCAN+rVV10 with PAW at 450 eV, in the DFT code. The learned potential PET-MAD searched for the face's reconstruction and the film's placing, and DFT relaxed the lowest that it found, with the ceramic's lower half held and the film's outer layers rigid. There is no dipole correction. The metal's surface energy is for the film's own strain, by r²SCAN+rVV10, with its own PAW datasets and a smooth cutoff centred on 390 eV. The crystal was strained in the plane as the film is, and its planes' spacing was relaxed. A slab of eight such planes, with one cell in the plane and so no room to reconstruct, was relaxed along its normal, and counted from that crystal. Left free, its planes had moved sideways by under 0.5 Å. With no strain that method gives 0.46 J/m², against 0.46 at 450 eV in the DFT code. Each material's crystal, the ceramic's surface energy and an insulator's band edges were calculated once beforehand, and aren't among this design's timed runs. The crystals and edges are from the DFT code, and a surface energy whose method isn't given above is from the DFT code.", "check_against_measurements": {"summary": "This method failed its check. On 45 pairs that would react, changes in the work of adhesion were 1.3 J/m² from those of liquid drops, mostly read at second hand, where 0.45 was allowed and predicting none gives 0.94. Under half of the large changes had the right sign. The drops' works were divided by 0.78, for temperature. A real drop lies on the products of its reaction, while this film lies on the unreacted crystal. The angle was not scored, and the height and any barrier are unchecked.", "properties": {}}, "known_limit": "There is no Hubbard U, and no spin unless the metal is a magnet, so the oxide's metal ions at the cut face may be poorly described.", "caution": "Some of these results are doubtful; see the notes after them.", "work_of_adhesion_J_per_m2": 0.67, "work_to_part_J_per_m2": 0.67, "work_to_part_before_sides_relax_J_per_m2": 0.75, "work_to_part_by_PET_MAD_J_per_m2": 0.21, "given_back_as_sides_relax_J_per_m2": {"film": 0.02, "ceramic": 0.06}, "contact_angle_degrees": 72, "metal_surface_energy_J_per_m2": 0.51, "ceramic_surface_energy_mean_of_both_faces_J_per_m2": 2.05, "first_layer_above_highest_ceramic_atom_angstrom": 2.26, "first_layer_to_nearest_ceramic_atom": {"Cd–O": {"least_angstrom": 2.32, "mean_angstrom": 2.77, "film_atoms": 13, "film_atoms_near_the_least": 7, "near_means_within_angstrom": 0.35}, "Cd–Mo": {"least_angstrom": 3.64, "mean_angstrom": 4.0, "film_atoms": 13, "film_atoms_near_the_least": 8, "near_means_within_angstrom": 0.35}}, "in_the_top_angstrom_of_a_cell_of_the_bare_face": "2 O", "area_angstrom2": 107.4, "film_principal_strains": [0.0518, 0.0293], "angle_as_laid_between_film_shortest_in_plane_bond_and_face_shortest_repeat_degrees": 14.0, "k_mesh": [3, 3, 1], "crystals": ["MoO₂ is indexed in P21/c, with a = 5.522 Å, b = 4.864 Å, c = 5.625 Å, β = 120.2°, as DFT relaxed it. It started from the Materials Project's entry mp-559140, which PET-MAD relaxed first."], "structure_relaxed_by_PET_MAD": {"cell_angstrom": [[-5.549, 9.549, 0.0], [-5.701, -9.549, 0.0], [0.0, 0.0, 31.799]], "elements": ["O", "O", "O", "O", "O", "O", "O", "O", "Mo", "Mo", "Mo", "Mo", "Mo", "Mo", "Mo", "Mo", "O", "O", "O", "O", "O", "O", "O", "O", "O", "O", "O", "O", "O", "O", "O", "O", "Mo", "Mo", "Mo", "Mo", "Mo", "Mo", "Mo", "Mo", "O", "O", "O", "O", "O", "O", "O", "O", "O", "O", "O", "O", "O", "O", "O", "O", "Mo", "Mo", "Mo", "Mo", "Mo", "Mo", "Mo", "Mo", "O", "O", "O", "O", "O", "O", "O", "O", "O", "O", "O", "O", "O", "O", "O", "O", "Mo", "Mo", "Mo", "Mo", "Mo", "Mo", "Mo", "Mo", "O", "O", "O", "O", "O", "O", "O", "O", "Cd", "Cd", "Cd", "Cd", "Cd", "Cd", "Cd", "Cd", "Cd", "Cd", "Cd", "Cd", "Cd", "Cd", "Cd", "Cd", "Cd", "Cd", "Cd", "Cd", "Cd", "Cd", "Cd", "Cd", "Cd", "Cd", "Cd", "Cd", "Cd", "Cd", "Cd", "Cd", "Cd", "Cd", "Cd", "Cd", "Cd", "Cd", "Cd", "Cd", "Cd", "Cd", "Cd", "Cd", "Cd", "Cd", "Cd", "Cd", "Cd", "Cd", "Cd", "Cd"], "positions_angstrom": [[-6.836, 7.203, 5.5], [-9.687, 2.429, 5.5], [-4.061, 2.429, 5.5], [-6.912, -2.346, 5.5], [-0.707, 0.467, 5.949], [-3.558, -4.307, 5.949], [-3.482, 5.242, 5.949], [-6.332, 0.467, 5.949], [-4.832, 1.292, 6.766], [-7.683, -3.482, 6.766], [-7.607, 6.066, 6.766], [-10.457, 1.292, 6.766], [-0.855, -1.171, 6.934], [-3.706, -5.946, 6.934], [-3.63, 3.603, 6.934], [-6.48, -1.171, 6.934], [-4.733, -0.58, 7.657], [-7.584, -5.354, 7.657], [-7.508, 4.194, 7.657], [-10.358, -0.58, 7.657], [-3.173, 1.88, 7.828], [-6.023, -2.894, 7.828], [-5.947, 6.655, 7.828], [-8.798, 1.88, 7.828], [-3.189, -2.933, 8.226], [-6.039, -7.707, 8.226], [-5.963, 1.842, 8.226], [-8.814, -2.933, 8.226], [-2.015, -0.525, 8.269], [-4.865, -5.299, 8.269], [-4.789, 4.25, 8.269], [-7.64, -0.525, 8.269], [-3.651, -1.298, 9.26], [-6.502, -6.073, 9.26], [-6.426, 3.476, 9.26], [-9.276, -1.298, 9.26], [-1.968, 1.31, 9.29], [-4.818, -3.465, 9.29], [-4.742, 6.084, 9.29], [-7.593, 1.31, 9.29], [-3.64, 0.527, 10.223], [-6.491, -4.247, 10.223], [-6.415, 5.301, 10.223], [-9.266, 0.527, 10.223], [-2.396, 2.928, 10.324], [-5.246, -1.846, 10.324], [-5.17, 7.703, 10.324], [-8.021, 2.928, 10.324], [-2.447, -1.854, 10.669], [-5.305, -6.626, 10.674], [-5.223, 2.919, 10.676], [-8.073, -1.855, 10.672], [-0.833, 0.537, 10.768], [-3.685, -4.24, 10.77], [-3.608, 5.308, 10.772], [-6.454, 0.537, 10.77], [-4.771, 1.279, 11.66], [-7.628, -3.492, 11.66], [-7.55, 6.058, 11.654], [-10.405, 1.283, 11.657], [-0.849, -1.296, 11.718], [-3.706, -6.069, 11.719], [-3.624, 3.477, 11.724], [-6.472, -1.296, 11.719], [-4.792, -0.538, 12.754], [-7.648, -5.315, 12.747], [-7.576, 4.23, 12.734], [-10.424, -0.536, 12.742], [-3.207, 1.852, 12.84], [-6.051, -2.916, 12.824], [-5.982, 6.629, 12.831], [-8.834, 1.849, 12.82], [-3.172, -2.946, 13.234], [-6.027, -7.719, 13.256], [-5.948, 1.809, 13.258], [-8.814, -2.954, 13.245], [-1.933, -0.543, 13.244], [-4.783, -5.325, 13.283], [-4.706, 4.219, 13.277], [-7.56, -0.557, 13.249], [-3.639, -1.231, 14.059], [-6.516, -5.985, 14.071], [-6.445, 3.542, 14.046], [-9.283, -1.224, 14.057], [-2.009, 1.294, 14.137], [-4.871, -3.471, 14.142], [-4.807, 6.062, 14.147], [-7.659, 1.279, 14.127], [-3.143, 0.193, 15.35], [-6.13, -4.472, 15.304], [-6.061, 5.003, 15.307], [-8.832, 0.221, 15.301], [-7.249, -6.991, 15.567], [-4.329, -2.272, 15.556], [-9.992, -2.253, 15.546], [-7.178, 2.531, 15.538], [-10.583, -7.28, 18.304], [-9.559, -4.395, 18.314], [-12.496, -4.915, 17.608], [-5.849, -0.753, 18.263], [-8.78, -1.47, 18.086], [-11.892, -1.995, 18.246], [-9.137, 6.633, 18.174], [-7.87, 1.542, 18.098], [-10.854, 0.8, 18.191], [-14.17, 0.038, 17.722], [-9.898, 3.736, 18.268], [-7.518, -6.674, 17.986], [-6.612, -3.773, 17.644], [-9.28, -6.056, 20.935], [-8.379, -3.108, 20.869], [-11.461, -3.833, 20.795], [-10.172, -9.002, 20.876], [-7.52, -0.172, 20.881], [-10.534, -0.884, 20.872], [-13.599, -1.596, 20.855], [-6.64, 2.805, 20.796], [-9.645, 2.051, 20.906], [-12.717, 1.305, 20.741], [-8.74, 4.999, 20.881], [-11.828, 4.239, 20.735], [-5.386, -2.418, 20.814], [-10.597, -7.283, 23.514], [-9.708, -4.345, 23.514], [-12.743, -5.08, 23.514], [-5.785, -0.672, 23.514], [-8.82, -1.407, 23.514], [-11.854, -2.142, 23.514], [-9.188, 6.673, 23.514], [-7.931, 1.531, 23.514], [-10.966, 0.797, 23.514], [-14.0, 0.062, 23.514], [-10.077, 3.735, 23.514], [-7.562, -6.549, 23.514], [-6.674, -3.611, 23.514], [-9.289, -6.059, 26.3], [-8.401, -3.121, 26.3], [-11.435, -3.855, 26.3], [-10.178, -8.997, 26.3], [-7.512, -0.183, 26.3], [-10.547, -0.917, 26.3], [-13.581, -1.652, 26.3], [-6.623, 2.755, 26.3], [-9.658, 2.021, 26.3], [-12.693, 1.286, 26.3], [-8.769, 4.959, 26.3], [-11.804, 4.224, 26.3], [-5.366, -2.386, 26.3]]}, "structure_relaxed_by_DFT": {"cell_angstrom": [[-5.549, 9.549, 0.0], [-5.701, -9.549, 0.0], [0.0, 0.0, 31.799]], "elements": ["O", "O", "O", "O", "O", "O", "O", "O", "Mo", "Mo", "Mo", "Mo", "Mo", "Mo", "Mo", "Mo", "O", "O", "O", "O", "O", "O", "O", "O", "O", "O", "O", "O", "O", "O", "O", "O", "Mo", "Mo", "Mo", "Mo", "Mo", "Mo", "Mo", "Mo", "O", "O", "O", "O", "O", "O", "O", "O", "O", "O", "O", "O", "O", "O", "O", "O", "Mo", "Mo", "Mo", "Mo", "Mo", "Mo", "Mo", "Mo", "O", "O", "O", "O", "O", "O", "O", "O", "O", "O", "O", "O", "O", "O", "O", "O", "Mo", "Mo", "Mo", "Mo", "Mo", "Mo", "Mo", "Mo", "O", "O", "O", "O", "O", "O", "O", "O", "Cd", "Cd", "Cd", "Cd", "Cd", "Cd", "Cd", "Cd", "Cd", "Cd", "Cd", "Cd", "Cd", "Cd", "Cd", "Cd", "Cd", "Cd", "Cd", "Cd", "Cd", "Cd", "Cd", "Cd", "Cd", "Cd", "Cd", "Cd", "Cd", "Cd", "Cd", "Cd", "Cd", "Cd", "Cd", "Cd", "Cd", "Cd", "Cd", "Cd", "Cd", "Cd", "Cd", "Cd", "Cd", "Cd", "Cd", "Cd", "Cd", "Cd", "Cd", "Cd"], "positions_angstrom": [[-6.836, 7.203, 5.5], [-9.687, 2.429, 5.5], [-4.061, 2.429, 5.5], [-6.912, -2.346, 5.5], [-0.707, 0.467, 5.949], [-3.558, -4.307, 5.949], [-3.482, 5.242, 5.949], [-6.332, 0.467, 5.949], [-4.832, 1.292, 6.766], [-7.683, -3.482, 6.766], [-7.607, 6.066, 6.766], [-10.457, 1.292, 6.766], [-0.855, -1.171, 6.934], [-3.706, -5.946, 6.934], [-3.63, 3.603, 6.934], [-6.48, -1.171, 6.934], [-4.733, -0.58, 7.657], [-7.584, -5.354, 7.657], [-7.508, 4.194, 7.657], [-10.358, -0.58, 7.657], [-3.173, 1.88, 7.828], [-6.023, -2.894, 7.828], [-5.947, 6.655, 7.828], [-8.798, 1.88, 7.828], [-3.189, -2.933, 8.226], [-6.039, -7.707, 8.226], [-5.963, 1.842, 8.226], [-8.814, -2.933, 8.226], [-2.015, -0.525, 8.269], [-4.865, -5.299, 8.269], [-4.789, 4.25, 8.269], [-7.64, -0.525, 8.269], [-3.651, -1.298, 9.26], [-6.502, -6.073, 9.26], [-6.426, 3.476, 9.26], [-9.276, -1.298, 9.26], [-1.968, 1.31, 9.29], [-4.818, -3.465, 9.29], [-4.742, 6.084, 9.29], [-7.593, 1.31, 9.29], [-3.64, 0.527, 10.223], [-6.491, -4.247, 10.223], [-6.415, 5.301, 10.223], [-9.266, 0.527, 10.223], [-2.396, 2.928, 10.324], [-5.246, -1.846, 10.324], [-5.17, 7.703, 10.324], [-8.021, 2.928, 10.324], [-2.457, -1.842, 10.694], [-5.311, -6.612, 10.698], [-5.234, 2.931, 10.7], [-8.084, -1.84, 10.7], [-0.852, 0.526, 10.784], [-3.704, -4.25, 10.786], [-3.628, 5.3, 10.789], [-6.475, 0.524, 10.787], [-4.783, 1.285, 11.668], [-7.634, -3.484, 11.667], [-7.559, 6.064, 11.662], [-10.414, 1.292, 11.663], [-0.83, -1.327, 11.713], [-3.683, -6.1, 11.716], [-3.608, 3.448, 11.72], [-6.453, -1.328, 11.718], [-4.745, -0.531, 12.727], [-7.601, -5.3, 12.717], [-7.526, 4.24, 12.711], [-10.381, -0.524, 12.717], [-3.174, 1.787, 12.784], [-6.018, -2.985, 12.78], [-5.948, 6.558, 12.779], [-8.804, 1.779, 12.778], [-3.151, -2.957, 13.298], [-6.012, -7.73, 13.311], [-5.942, 1.786, 13.314], [-8.799, -2.978, 13.317], [-1.805, -0.662, 13.345], [-4.642, -5.44, 13.379], [-4.588, 4.089, 13.38], [-7.431, -0.697, 13.366], [-3.572, -1.182, 14.041], [-6.44, -5.937, 14.033], [-6.382, 3.572, 14.025], [-9.227, -1.194, 14.028], [-2.042, 1.176, 14.094], [-4.888, -3.597, 14.1], [-4.846, 5.929, 14.107], [-7.686, 1.138, 14.085], [-3.017, 0.102, 15.434], [-5.966, -4.605, 15.418], [-5.919, 4.87, 15.418], [-8.678, 0.062, 15.435], [-7.332, -6.964, 15.42], [-4.384, -2.264, 15.453], [-10.128, -2.22, 15.428], [-7.284, 2.523, 15.415], [-10.523, -7.259, 17.852], [-9.575, -4.333, 17.875], [-12.617, -4.904, 17.57], [-5.759, -0.625, 17.765], [-8.695, -1.343, 17.629], [-11.738, -2.006, 17.658], [-9.088, 6.706, 17.696], [-7.824, 1.663, 17.698], [-10.865, 0.88, 17.775], [-13.944, 0.081, 17.735], [-9.954, 3.788, 17.776], [-7.537, -6.534, 17.708], [-6.659, -3.584, 17.522], [-9.254, -6.015, 20.463], [-8.349, -3.049, 20.421], [-11.402, -3.779, 20.311], [-10.15, -8.971, 20.413], [-7.489, -0.117, 20.368], [-10.484, -0.862, 20.346], [-13.542, -1.614, 20.386], [-6.605, 2.846, 20.333], [-9.617, 2.084, 20.414], [-12.666, 1.335, 20.351], [-8.73, 5.018, 20.413], [-11.787, 4.291, 20.271], [-5.339, -2.357, 20.308], [-10.563, -7.247, 22.943], [-9.674, -4.309, 22.943], [-12.709, -5.043, 22.943], [-5.751, -0.636, 22.943], [-8.786, -1.371, 22.943], [-11.82, -2.105, 22.943], [-9.154, 6.709, 22.943], [-7.897, 1.567, 22.943], [-10.932, 0.833, 22.943], [-13.966, 0.098, 22.943], [-10.043, 3.771, 22.943], [-7.528, -6.512, 22.943], [-6.64, -3.574, 22.943], [-9.255, -6.023, 25.728], [-8.366, -3.085, 25.728], [-11.401, -3.819, 25.728], [-10.144, -8.961, 25.728], [-7.478, -0.147, 25.728], [-10.512, -0.881, 25.728], [-13.547, -1.616, 25.728], [-6.589, 2.792, 25.728], [-9.624, 2.057, 25.728], [-12.658, 1.322, 25.728], [-8.735, 4.995, 25.728], [-11.77, 4.261, 25.728], [-5.332, -2.35, 25.728]]}, "notes_on_the_results": {"warnings": ["To fit the cell, the film's area is enlarged by over 5%. The metal's surface energy is that strained film's. The comparison with measurements used unstrained ones, so it doesn't test this one.", "The work to part, the contact angle and any cap on the work of adhesion are the strained film's too. A thick film or a drop would shed the strain, and its values would need a less strained cell.", "By PET-MAD's energies of known phases, these two would react, by 0.04 eV an atom. This is their contact before any new phase has grown."]}, "run_times": ["search of a film's placings with PET-MAD (148 atoms): 110 s on 16 vCPUs (AMD EPYC).", "r²SCAN+rVV10 relaxation of a slab, 5 runs (52 to 148 atoms): 79 to 3,589 s each on 16 vCPUs (AMD EPYC, Intel Xeon).", "r²SCAN+rVV10 relaxation of a metal's crystal and slab, 4 runs (2 to 8 atoms): 20 to 71 s each on 16 vCPUs (AMD EPYC, Intel Xeon)."]}